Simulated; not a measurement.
{"formula": "Ba3InAl2O8", "space_group": "C2/m", "property": "a calculation that gave no result", "of": {"calculation": "a fit to the energies of spin orders", "settings": {"transition": "Curie"}}, "method": {"name": "a fit to the energies of spin orders, for the crystal as relaxed in r²SCAN", "program": "The DFT code for the ground state"}, "notes": ["The remaining notes are on the crystal's structure and ground state.", "Where the moments lie on non-metals, the gap in r²SCAN can be far narrower than a hybrid functional's.", "r²SCAN can choose the wrong magnetic order, or give one to a crystal that really has none."], "caution": "Some of these results are doubtful; see the notes after them.", "structure": {"cell": {"a": 10.044, "b": 5.758, "c": 7.405, "beta": 93.69}, "sites": [["Ba", "2a", 0, 0, 0], ["Ba", "4i", 0.3322, 0, 0.3339], ["In", "2c", 0, 0, 0.5], ["Al", "4i", 0.3415, 0, 0.7649], ["O", "4i", 0.1683, 0, 0.7114], ["O", "4i", 0.3811, 0, 0], ["O", "8j", 0.0915, 0.2537, 0.3353]], "relaxed_in": "r²SCAN", "starting_structure": "a calculated one from the Alexandria database"}, "ground_state": {"method": "r²SCAN", "program": "dft", "energy_above_hull_meV_per_atom": 70, "magnetic_order": "ferromagnetic", "kind_of_order_is_decided_in_this_method": false}, "notes_on_the_results": {"notes": ["Those differ slightly, which adds to the error of any difference between the runs, and can by itself fail a check.", "The calculation in r²SCAN gave no ordering temperature. The couplings were to be fitted to the energies of collinear orders. 12 runs were made, in cells of up to 56 atoms, of which 6 are left out, for moments that changed their sizes or directions. The k-meshes have 12 to 24 points. That leaves too few to fix the couplings, so there are no values. Spins that turn over or change size with their order don't follow a Heisenberg model.", "The remaining notes are on the crystal's structure and ground state.", "The crystal's relaxation began in space group P-3m1 with 14 atoms in the primitive cell, and didn't keep that symmetry.", "The magnetic order is undecided, since the lowest states are too close to rank with confidence.", "The gap depends on the order: in r²SCAN and on the same k-points, another state, with opposed spins and no net moment, has a gap that is 0.09 eV wider."]}, "run_times": {"this_calculation": ["r²SCAN single point, 16 runs (spin-polarised): from 9 s (28 atoms, 24 k-points) to 19 s (56 atoms, 12 k-points) on 16 vCPUs, summing to 3.6 min.", "r²SCAN single point, 2 runs (28 atoms, 24 k-points, spin-polarised): 46 to 54 s each on 16 vCPUs (AMD EPYC).", "Together these used 85 vCPU-minutes."]}}